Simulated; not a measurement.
{"formula": "BaZnSiO4", "space_group": "P6_3", "property": "surface energy and band edges", "of": {"face": "(1 1 -2 0)", "termination": "half a plane of Ba, with O at 0.12 Å beneath it as cut"}, "method": {"name": "r²SCAN on a slab, with HSE06 for the band edges that are marked so", "program": "dft", "known_error": "In our tests on ten faces, ionisation energies were on average 0.4 eV off in HSE06 and 0.8 in r²SCAN, and up to 1.1 and 1.7 too low (MgO), and seven faces' affinities 0.3 and 0.4 eV off on average, and up to 0.9 and 1.2; the surface energy is untested."}, "notes": ["The band edges are the crystal's own, and leave out the face's states in the gap.", "The cut leaves half of one plane on each side, and a face that ends in a whole plane can have very different values.", "The cut breaks 18.9 Ba–O (2.71 to 3.03 Å) and 4.4 Zn–O (1.94 Å) bonds per nm², for the two new faces together.", "The slab is bare and stoichiometric. A learned potential (PET-OMat) chose its cut and starting positions, from which r²SCAN relaxed it, with its middle held. A reconstruction may have been missed.", "The remaining notes are on the crystal's structure and ground state.", "The gap in r²SCAN is typically 20 to 30% too narrow, by our tests."], "caution": "Some of these results are doubtful; see the notes after them.", "values": {"surface_energy_J_per_m2": 1.01, "ionisation_energy_eV": 5.15, "electron_affinity_eV": 0.86, "ionisation_energy_hse06_eV": 5.97, "electron_affinity_hse06_eV": 0.5, "gap_at_face_eV": 3.61, "filled_surface_states_above_valence_top_eV": 0.52, "empty_surface_states_below_conduction_bottom_eV": 0.16, "tensile_surface_stress_averaged_over_directions_N_per_m": 0.8, "outer_atoms_move_out_from_slab_middle_A": {"Ba": {"least": -0.36, "greatest": -0.2}}}, "structure": {"cell": {"a": 9.097, "c": 8.727}, "sites": [["Ba", "2a", 0, 0, 0], ["Ba", "2b", "1/3", "2/3", 0.0291], ["Ba", "2b", "1/3", "2/3", 0.5301], ["Zn", "6c", 0.0107, 0.3299, 0.2171], ["Si", "6c", 0.0119, 0.3399, 0.8185], ["O", "6c", 0.0657, 0.3486, 0.9979], ["O", "6c", 0.0882, 0.2344, 0.7297], ["O", "6c", 0.0957, 0.5349, 0.757], ["O", "6c", 0.1945, 0.7616, 0.3009]], "relaxed_in": "r²SCAN", "starting_structure": "a calculated one from the Materials Project", "slab": {"atoms": 210, "thickness_A": 22.7, "surface_cell": {"a": 8.73, "b": 15.76, "gamma": 90.0}}}, "ground_state": {"method": "r²SCAN", "program": "dft", "energy_above_hull_meV_per_atom": 10, "magnetic_order": "none"}, "notes_on_the_results": {"notes": ["Those differ slightly, which adds to the error of any difference between the runs, and can by itself fail a check.", "The lowest of the face's empty states lies only 1.03 eV under the vacuum level, and so may reach well outside the face."]}, "run_times": {"this_property": ["The learned potential PET-OMat, first guess at the structure, which DFT may not use (42 atoms): 9 s on 4 vCPUs (AMD EPYC).", "The learned potential PET-OMat, screening and relaxations of candidate slabs, 6 runs: from 1.9 min (at most 128 atoms, 1 face) to 12 min (at most 200 atoms, 5 faces) on 16 vCPUs, summing to 36 min.", "r²SCAN relaxation in a fixed cell, 4 runs (4 k-points, cell with vacuum): from 76 s (84 atoms, 7 steps) to 6.2 min (210 atoms, 7 steps) on 16 vCPUs (Intel Xeon), summing to 11 min.", "r²SCAN single point, 5 runs: from 37 s (42 atoms, 3×3×3 k-mesh) to 2.5 min (84 atoms, 9 k-points, cell with vacuum) on 4 vCPUs (Intel Xeon), summing to 6.8 min.", "r²SCAN single point, 17 runs: from 28 s (126 atoms, 2 k-points, cell with vacuum) to 36 min (210 atoms, 18 k-points, cell with vacuum) on 16 vCPUs (Intel Xeon), summing to 1.9 h.", "r²SCAN single point (42 atoms, 288 k-points): 4 s on one H100 GPU.", "r²SCAN single point with band energies, 2 runs (bands at 14 k-points, cell with vacuum): 2.7 min (126 atoms, 9 k-points) and 8.3 min (210 atoms, 6 k-points) on 16 vCPUs (Intel Xeon).", "r²SCAN single point with band energies, 2 runs (42 atoms, bands at 1 k-point): 25 s (12 k-points) and 43 s (3×3×3 k-mesh) on 4 vCPUs (Intel Xeon).", "r²SCAN single point, 2 runs (126 atoms, cell with vacuum): 4.2 min (9 k-points) and 9.4 min (36 k-points) on 16 vCPUs (Intel Xeon).", "HSE06 single point with band energies (42 atoms, 12 k-points, bands at 2 k-points): 46 s on 16 vCPUs (Intel Xeon).", "HSE06 single point (126 atoms, 2 k-points, cell with vacuum): 2.4 min on 16 vCPUs (Intel Xeon).", "Together these used 50 vCPU-hours and 4 s of an H100.", "These runs were for 8 cuts of its faces together."]}}